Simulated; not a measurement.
{"formula": "AuSn4", "space_group": "Ccce", "property": "relaxed structure and formation energy", "method": {"name": "r²SCAN", "program": "dft", "known_error": "On alloys and other crystals with few anions or none in our tests, it missed measured formation enthalpies by 0.05 eV per atom and volumes by 1.5% on average."}, "notes": ["A learned potential took the relaxation's first steps, and DFT finished it. No distortion of lower symmetry was looked for, except any that an order of spins or orbitals brings, so the crystal may be unstable against one.", "The values with spin–orbit coupling rest on a further run, with no atom moved. All the others leave it out.", "The hull is built from a list of measured and predicted phases of these elements, in the same method. Most of those were relaxed by a learned potential and then loosely by DFT, which in a few left the potential's cell as it was.", "In our tests the cohesive energies of 22 transition metals missed by 0.4 eV per atom on average, and a compound carries its elements' errors in proportion.", "The states at the Fermi level are averaged over about 0.1 eV.", "The formation energy is relative to fcc Au and grey Sn.", "Our list of phases has no other structure of this formula, so none was compared.", "r²SCAN puts grey tin, the reference for Sn, about 0.1 eV per atom too far below white tin, the metal (against the real difference in Mehl et al., arXiv:2010.07168). So a metal's formation energy can be about 0.1 eV too high for each Sn atom, as our fit to measured intermetallics also finds, with a wide scatter. That changes its energy above the hull only where elemental Sn is a competing phase."], "structure": {"origin_choice": 2, "cell": {"a": 6.574, "b": 11.859, "c": 6.538}, "sites": [["Au", "4a", 0, 0.25, 0.25], ["Sn", "16i", 0.1649, 0.1194, 0.5851]], "relaxed_in": "r²SCAN", "before_relaxation": {"source": "a measured one from the Crystallography Open Database", "space_group": "Aea2", "cell": {"a": 6.512, "b": 6.516, "c": 11.707}, "sites": [["Au", "4a", 0, 0, 0], ["Sn", "8b", 0.1639, 0.1605, 0.3792], ["Sn", "8b", 0.1688, 0.3358, 0.1409]]}}, "values": {"formation_energy_eV_per_atom": 0.027, "energy_above_hull_meV_per_atom": 80, "cohesive_energy_eV_per_atom": 3.27, "band_gap_eV": 0.0, "states_at_fermi_level_per_eV_per_atom": 0.43, "unenhanced_sommerfeld_coefficient_mJ_per_K2_per_mol_of_atoms": 1.01, "density_g_per_cm3": 8.75, "volume_Å3_per_atom": 25.49, "magnetic_order": "none", "formation_energy_with_spin_orbit_eV_per_atom": 0.023, "band_gap_with_spin_orbit_eV": 0.0, "states_at_fermi_level_with_spin_orbit_per_eV_per_atom": 0.43, "dimensions_of_bonding": 3, "is_polar": false, "nearest_neighbours_Å": {"Au–Sn": 2.89}, "neighbours": {"Au": "8 Sn (4 at 2.89 and 4 at 2.90 Å) [square antiprism]", "Sn": "2 Au at 2.89 and 2.90 Å and 7 Sn (2 at 3.05 to 3.06 and 5 at 3.46 to 3.48 Å)"}, "lowest_mixture_of_other_formulas": [{"formula": "AuSn2", "space_group": "Pbca", "share_of_atoms": 0.6, "formation_energy_eV_per_atom": -0.087, "structure_is_from": "the Materials Project"}, {"formula": "Sn", "share_of_atoms": 0.4}], "energy_above_that_mixture_meV_per_atom": 80}, "measured": ["Measured at an unlisted temperature, in space group Aea2: a = 6.512 Å, b = 6.516 Å and c = 11.707 Å (Journal of the Less Common Metals, 1984; COD 1510307). The relaxed volume is 2.6% larger. The relaxed crystal is more symmetric than the measured one: its cell's shape differs by strains of up to 0.5%, and its atoms are displaced by up to 0.09 Å.", "The measured enthalpy of formation is −0.0819 eV per atom, by solution calorimetry, for the crystal whose published structure has space group Aea2 (quoted by Dębski et al., Archives of Metallurgy and Materials, 2014).", "The measured isotropic Poisson's ratio is 0.31, by resonance, on a bulk sample, for the crystal whose published structure has space group Aea2 (quoted by Chromik et al., Journal of Materials Research, 2005).", "The measured linear thermal expansion is 19.7 × 10⁻⁶/K, at 298 K, by x-ray diffraction, on a single crystal, for the crystal whose published structure has space group Aea2 (Kubiak and Wołcyrz, 1984).", "The measured superconducting critical temperature is 2.42 K, by heat capacity, on a single crystal, for the crystal whose published structure has space group Aea2 (Shen et al., Communications Materials, 2020).", "A measured enthalpy of formation is usually for about 298 K, and from the elements in their standard states. It includes zero-point motion and the heat that the compound and its elements take up from 0 K, which a calculated formation energy leaves out.", "Measured on AuSn4 (η, PtSn4 type, Aea2): density 9.2 g/cm³.", "Measured on AuSn4 (Aea2): density 8.931 g/cm³ (297.8 K, specific gravity of alloy at this composition).", "Measured on AuSn4 (phase not stated): formation enthalpy -9.25 kcal/mol (298.15 K).", "Measured on AuSn4 (Aea2): formation enthalpy -39.5 kJ/mol (by solution calorimetry).", "Measured on Sn4Au (Aea2): volume 24.84 Å³/atom (diffraction)."], "notes_on_the_results": {"notes": ["The crystal's relaxation began in space group Aea2 with 10 atoms in the primitive cell, and ended within 0.03 Å of the higher symmetry of space group Ccce.", "The relaxed crystal is itself among the listed phases, one from the Materials Project, and the Materials Project or the COD lists a sample in its space group.", "No moments survive from a start with parallel spins."]}, "run_times": {"relaxation_and_ground_state": ["r²SCAN single point, 4 runs (10 atoms): from 15 s (128 k-points, light settings) to 79 s (128 k-points, spin-polarised, light settings) on 4 vCPUs (Intel Xeon), summing to 3.1 min.", "r²SCAN relaxation, 2 runs (10 atoms): 43 s (360 k-points, 4 steps) and 2.2 min (144 k-points, 7 steps) on 16 vCPUs (Intel Xeon).", "r²SCAN single point with band energies (10 atoms, 180 k-points, bands at 166 k-points): 24 s on 16 vCPUs (Intel Xeon).", "r²SCAN single point with density of states (10 atoms, 90 k-points, 720-point k-mesh for the density of states): 16 s on 16 vCPUs (Intel Xeon).", "r²SCAN+SOC single point with density of states (10 atoms, 90 k-points, 720-point k-mesh for the density of states): 3.2 min on 16 vCPUs (Intel Xeon).", "Together these used 2.0 vCPU-hours."]}}